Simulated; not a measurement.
{"formula": "DySb", "space_group": "Fm-3m", "property": "band gap", "method": {"name": "HSE06, without phonons or spin–orbit coupling", "program": "our DFT code", "known_error": "In our tests HSE06 closed several narrow gaps, of up to 0.3 eV, and an optical one of 0.75 eV. A zero can also be false where the real crystal has a lower symmetry."}, "notes": ["The remaining notes are on the crystal's structure and ground state.", "Dy is calculated as trivalent, with its 4f electrons held in the core, so their moment and levels are left out. Its PAW file is pslibrary's, regenerated with an added f projector that was set by agreement with VASP.", "The ground state's values with spin–orbit coupling are our DFT code's without it, plus the changes that VASP finds in r²SCAN, since our DFT code can't add it with our PAW files that hold 4f electrons in the core."], "values": {"band_gap_eV": 0.0}, "structure": {"cell": {"a": 6.157}, "sites": [["Dy", "4a", 0, 0, 0], ["Sb", "4b", 0.5, 0.5, 0.5]], "relaxed_in": "r²SCAN+rVV10", "starting_structure": "a measured one from the Crystallography Open Database"}, "ground_state": {"method": "r²SCAN+rVV10", "program": "our DFT code", "energy_above_hull_meV_per_atom": 0, "band_gap_eV": 0.0, "band_gap_with_spin_orbit_eV": 0.0, "magnetic_order_without_4f_moments": "none"}, "run_times": {"this_property": ["Our DFT code, HSE06 single point (2 atoms, 6×6×6 k-mesh): 5 s on 16 vCPUs (AMD EPYC)."]}}